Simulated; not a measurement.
{"formula": "Sr2Zn7Ga", "space_group": "P-4m2", "property": "Bader charges", "method": {"name": "r²SCAN, with Bader's analysis of the density", "program": "our DFT code", "known_error": "In our tests on over 100 crystals, our DFT code's and VASP's mean charges of an element differed by 0.01 e in the median, and by about 0.3 e at most, in perchlorates, where our DFT code's match a calculation with all the electrons."}, "notes": ["Sites are numbered by element in the order of the structure's list, and are given only where an element's atoms differ by 0.05 e or more.", "A Bader charge is not an oxidation state: in a salt it's usually smaller, and in an alloy it also counts how the atoms share the space.", "Our own script averages the atoms' charges, and gives any maximum of the density on a bond between two like atoms of a non-metal or metalloid to those atoms.", "Electrons between the atoms, as in an electride, count as an atom's unless the density has a maximum there."], "values": {"mean_charges_e": {"Sr": 1.37, "Zn": -0.34, "Ga": -0.33}, "charges_of_unlike_sites_e": {"Zn1": -0.25, "Zn2": -0.25, "Zn3": -0.2, "Zn4": -0.42, "Zn5": -0.43}, "mean_basin_volumes_Å3": {"Sr": 19.2, "Zn": 20.1, "Ga": 21.4}}, "structure": {"cell": {"a": 4.324, "c": 10.713}, "sites": [["Sr", "2g", 0, 0.5, 0.2501], ["Zn", "1a", 0, 0, 0], ["Zn", "1b", 0.5, 0.5, 0], ["Zn", "1c", 0.5, 0.5, 0.5], ["Zn", "2g", 0, 0.5, 0.632], ["Zn", "2g", 0, 0.5, 0.8723], ["Ga", "1d", 0, 0, 0.5]], "relaxed_in": "r²SCAN", "starting_structure": "a calculated one from the Alexandria database"}, "ground_state": {"method": "r²SCAN", "program": "our DFT code", "energy_above_hull_meV_per_atom": 33, "magnetic_order": "none"}, "run_times": {"this_property": ["Our DFT code, r²SCAN single point with Bader charges (10 atoms, 432 k-points): 43 s on 4 vCPUs (AMD EPYC)."]}}